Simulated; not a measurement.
{"formula": "RaEuAgS3", "space_group": "C2/m", "property": "relaxed structure and formation energy", "method": {"name": "r²SCAN+rVV10", "program": "dft", "known_error": "On compounds with a large volume per atom in our tests, it missed measured formation enthalpies by 0.06 eV per atom and volumes by 1.7% on average."}, "notes": ["DFT took every step of the relaxation. No distortion of lower symmetry was looked for, except any that an order of spins or orbitals brings, so the crystal may be unstable against one.", "The values with spin–orbit coupling rest on a further run, with no atom moved and the spins started along c. All the others leave it out.", "The hull is built from a list of measured and predicted phases of these elements, in the same method. Most of those were relaxed by a learned potential and then loosely by DFT, which in a few left the potential's cell as it was.", "In our tests the cohesive energies of 22 transition metals missed by 0.4 eV per atom on average, and a compound carries its elements' errors in proportion.", "A label such as S1 counts that element's sites, in the structure's order.", "Our list of phases has no other structure of this formula, so none was compared.", "Nearly all the compounds of Ra from which the hull is built are copies of like elements' compounds, so a missing competing phase is likelier than usual.", "r²SCAN can make the volume of a compound of divalent Eu 5% too small.", "Radium has no stable isotope, so this crystal is radioactive."], "caution": "Some of these results are doubtful; see the notes after them.", "values": {"formation_energy_eV_per_atom": -1.667, "energy_above_hull_meV_per_atom": 29, "cohesive_energy_eV_per_atom": 4.41, "band_gap_eV": 0.0, "states_at_fermi_level_per_eV_per_atom": 0.69, "unenhanced_sommerfeld_coefficient_mJ_per_K2_per_mol_of_atoms": 1.62, "density_g_per_cm3": 6.21, "volume_Å3_per_atom": 25.95, "magnetic_order": "ferromagnetic", "kind_of_order_is_decided_in_this_method": false, "net_moment_μB_per_formula_unit": 6.0, "formation_energy_with_spin_orbit_eV_per_atom": -1.674, "band_gap_with_spin_orbit_eV": 0.0, "states_at_fermi_level_with_spin_orbit_per_eV_per_atom": 0.68, "dimensions_of_bonding": 3, "is_polar": false, "nearest_neighbours_Å": {"Ag–S": 2.64, "Eu–S": 2.75, "Ra–S": 3.14}, "neighbours": {"Ag": "5 S at 2.64 to 2.84 Å [distorted AgS₅ trigonal bipyramid]", "Ra": "7 S (2 at 3.14, 4 at 3.29 and 1 at 3.30 Å)", "Eu": "6 S at 2.75 to 2.87 Å [EuS₆ octahedron, angles 84 to 96°]", "S1": "2 Ag at 2.64 Å (180° apart) and 4 Ra at 3.14 Å", "S2": "4 Ag at 2.74 Å and 2 Eu at 2.75 Å", "S3": "1 Ag at 2.84 Å, 3 Eu (2 at 2.85 and 1 at 2.87 Å) and 2 Ra at 3.29 Å", "S4": "1 Ag at 2.76 Å, 2 Eu at 2.84 Å and 3 Ra (2 at 3.29 and 1 at 3.30 Å)"}, "shortest_distances_of_other_pairs_Å": {"Ag–Ag": 3.48, "Ag–Eu": 3.85}, "lowest_mixture_of_other_formulas": [{"formula": "Ra2EuAg5S6", "space_group": "C2/m", "share_of_atoms": 0.467, "formation_energy_eV_per_atom": -1.142, "structure_is_by_analogy": true}, {"formula": "Eu3S4", "space_group": "I-43d", "share_of_atoms": 0.311, "formation_energy_eV_per_atom": -2.247, "structure_is_from": "the Materials Project"}, {"formula": "RaS", "space_group": "Fm-3m", "share_of_atoms": 0.178, "formation_energy_eV_per_atom": -2.289, "structure_is_by_analogy": true}, {"formula": "RaS3", "space_group": "P-42_1m", "share_of_atoms": 0.044, "formation_energy_eV_per_atom": -1.265, "structure_is_by_analogy": true}], "energy_above_that_mixture_meV_per_atom": 29}, "structure": {"cell": {"a": 17.372, "b": 4.224, "c": 8.766, "beta": 104.52}, "sites": [["Ag", "4i", 0.0027, 0, 0.7], ["Ra", "4i", 0.3619, 0, 0.9332], ["Eu", "4i", 0.3363, 0, 0.4195], ["S", "2a", 0, 0, 0], ["S", "2d", 0, 0.5, 0.5], ["S", "4i", 0.1661, 0, 0.3638], ["S", "4i", 0.1664, 0, 0.7985]], "relaxed_in": "r²SCAN+rVV10", "before_relaxation": {"source": "a guess, made by putting other elements into another crystal's structure, with its cell estimated from like compounds, by learned potentials and a fit to DFT's volumes", "space_group": "C2/m", "cell": {"a": 17.522, "b": 4.31, "c": 8.536, "beta": 105.49}, "sites": [["Ag", "4i", 0.0034, 0, 0.703], ["Ra", "4i", 0.3633, 0, 0.9325], ["Eu", "4i", 0.3356, 0, 0.4165], ["S", "2a", 0, 0, 0], ["S", "2d", 0, 0.5, 0.5], ["S", "4i", 0.1639, 0, 0.3597], ["S", "4i", 0.1674, 0, 0.8065]]}}, "notes_on_the_results": {"notes": ["The states at the Fermi level are averaged over about 0.1 eV. Its bands overlap so little that this average may be what gives it most of them, so they and the Sommerfeld coefficient are only rough.", "Through its 5 S, Ag shares edges with 1 Ag, 4 Ra and 4 Eu, and corners with 5 Ag (Ag–S–Ag 101 to 180°), 1 Ra and 1 Eu. Through its 7 S, Ra shares faces with 2 Ra, edges with 4 Ag, 3 Ra and 4 Eu, and corners with 1 Ag, 2 Ra and 4 Eu. Through its 6 S, Eu shares edges with 4 Ag, 4 Ra and 4 Eu, and corners with 1 Ag, 4 Ra and 1 Eu (Eu–S–Eu 180°).", "The formation energy is relative to fcc Ag, bcc Ra, distorted bcc Eu (antiferromagnetic in r²SCAN+rVV10) and orthorhombic S₈.", "The relaxed crystal is itself among the listed phases, one built by analogy with a form of BaTbAgS₃.", "The magnetic order is undecided, since the lowest states are too close to rank with confidence.", "It has no gap, as the valence and conduction bands overlap, by at least 0.16 eV. r²SCAN puts europium's filled 4f states too high, which often closes a gap, and then makes its magnetic order unreliable. In that functional the crystal's electrons nearly fill whole bands, so the real one may well be a semiconductor.", "r²SCAN+rVV10 can choose the wrong magnetic order in a metal."]}, "run_times": {"relaxation_and_ground_state": ["r²SCAN+rVV10 single point (12 atoms, 36 k-points, spin-polarised): 3.4 min on 4 vCPUs (Intel Xeon).", "r²SCAN+rVV10 single point, 15 runs (spin-polarised): from 45 s (12 atoms, 120 k-points, light settings) to 4.5 min (24 atoms, 144 k-points) on 16 vCPUs (Intel Xeon), summing to 28 min.", "r²SCAN+rVV10 relaxation, 2 runs (spin-polarised): 6.2 min (12 atoms, 135 k-points, 8 steps) and 12 min (24 atoms, 144 k-points, 5 steps) on 16 vCPUs (Intel Xeon).", "r²SCAN+rVV10 single point with band energies, 2 runs (12 atoms, 288 k-points, spin-polarised): 3.2 min (bands at 42 k-points) and 4.5 min (bands at 197 k-points) on 16 vCPUs (Intel Xeon).", "r²SCAN+rVV10 single point with density of states (12 atoms, 80 k-points, 640-point k-mesh for the density of states, spin-polarised): 2.4 min on 16 vCPUs (Intel Xeon).", "r²SCAN+rVV10+SOC single point with density of states (12 atoms, 80 k-points, 640-point k-mesh for the density of states): 14 min on 16 vCPUs (Intel Xeon).", "Together these used 19 vCPU-hours."]}}